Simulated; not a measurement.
{"formula": "Bi2W2O9", "space_group": "Pbcn", "property": "effective masses", "method": {"name": "r²SCAN without spin–orbit coupling or phonons, as the bare bands' conductivity masses, averaged over each edge's carriers at 300 K", "program": "The DFT code and BoltzTraP2 26.3.1", "known_error": "We have no test on bands as narrow as its holes', whose masses depend strongly on the functional, and whose real carriers often hop as small polarons, while in our tests the electrons' masses of 12 semiconductors were 8% off HSE06's."}, "notes": ["A carrier's mass is the harmonic mean over directions.", "The distance to the next band is the least at one k-point, among the states within 0.1 eV of the edge.", "Spin–orbit coupling on its heavy atoms can change the masses markedly.", "Values are capped at 50 mₑ. A heavier mass is only rough, and the interpolation's noise can make it far too light.", "Coordinates of k are in the reciprocal axes of the conventional cell."], "values": {"electron_mass_mₑ": 1.6, "electron_masses_by_direction_mₑ": {"along c": 0.76, "along b": 2.0, "along a": "over 50"}, "electron_density_of_states_mass_mₑ": 4.1, "effective_density_of_conduction_states_at_300_K_per_cm3": 2.1e+20, "conduction_bottom_at": "near k = (0, 0.13, 0)", "distance_to_the_next_conduction_band_eV": 0.0, "hole_mass_mₑ": 3.1, "hole_masses_by_direction_mₑ": {"along a": 2.0, "along c": 4.1, "along b": 4.3}, "hole_density_of_states_mass_mₑ": 4.4, "effective_density_of_valence_states_at_300_K_per_cm3": 2.3e+20, "valence_top_at": "near k = (0, 0, 0.2)", "distance_to_the_next_valence_band_eV": 0.0}, "structure": {"cell": {"a": 23.836, "b": 5.436, "c": 5.458}, "sites": [["Bi", "8d", 0.1963, 0.2282, 0.1342], ["W", "8d", 0.0764, 0.2543, 0.6666], ["O", "4c", 0, 0.6911, 0.25], ["O", "8d", 0.0655, 0.0424, 0.4254], ["O", "8d", 0.0879, 0.4694, 0.9937], ["O", "8d", 0.1515, 0.1809, 0.7268], ["O", "8d", 0.2498, 0.012, 0.4141]], "relaxed_in": "r²SCAN", "starting_structure": "a measured one from the Crystallography Open Database"}, "ground_state": {"method": "r²SCAN", "program": "dft", "energy_above_hull_meV_per_atom": 0, "magnetic_order": "none"}, "notes_on_the_results": {"notes": ["Electrons, whose edge lies at a point near k = (0, 0.13, 0): 0.76 mₑ along c, 1.96 along b and 100 along a, with a harmonic mean of 1.64. Their density-of-states mass, with all bands and valleys, is 4.08 mₑ. At the edge's own wavevector, the next band lies 0.01 eV higher. Among the states within 0.1 eV of the edge, that vertical distance falls to zero.", "The remaining notes are on the crystal's structure and ground state.", "The crystal's relaxation began in space group Pna2_1 with 52 atoms in the primitive cell, and ended within 0.03 Å of the higher symmetry of space group Pbcn.", "Without spin–orbit coupling, a wide gap in r²SCAN of an oxide of Bi is typically within about 10% of the measured edge of absorption."]}, "run_times": {"this_property": ["r²SCAN single point with band energies, 7 runs (52 atoms, 18 k-points): from 20 s (bands at 2 k-points) to 4.7 min (bands at 320 k-points) on 16 vCPUs (AMD EPYC), summing to 16 min.", "BoltzTraP2, band interpolation and Boltzmann transport (52 atoms, 15 bands, 470 irreducible k-points): 9 s on 4 vCPUs (Intel Xeon).", "Together these used 4.4 vCPU-hours."]}}